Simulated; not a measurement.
{"formula": "CrMo2Te6", "space_group": "C2/m", "property": "altermagnetism and spin splitting", "method": {"name": "r²SCAN+rVV10", "program": "dft", "known_error": "Its classing of a given order agreed with a second analysis for all 137 antiferromagnets in our tests, so it is as sure as the calculated order and structure."}, "notes": ["The values leave out spin–orbit coupling.", "The remaining notes are on the crystal's structure and ground state.", "r²SCAN+rVV10 can give a metal moments that are too large, or that the real one lacks, and can choose the wrong order."], "values": {"is_altermagnet": false, "largest_spin_moment_within_a_sphere_μB": 2.95}, "structure": {"cell": {"a": 14.702, "b": 3.544, "c": 9.223, "beta": 106.63}, "sites": [["Cr", "2a", 0, 0, 0], ["Mo", "4i", 0.3024, 0, 0.6213], ["Te", "4i", 0.0439, 0, 0.3048], ["Te", "4i", 0.3277, 0, 0.3434], ["Te", "4i", 0.3553, 0, 0.9452]], "relaxed_in": "r²SCAN+rVV10", "starting_structure": "a calculated one from the Alexandria database"}, "ground_state": {"method": "r²SCAN+rVV10", "program": "dft", "energy_above_hull_meV_per_atom": 37, "magnetic_order": "antiferromagnetic"}, "notes_on_the_results": {"notes": ["In the calculated order, spins are opposed in all of the Cr–Cr pairs at 3.54 Å. The real crystal's pattern can be another.", "It isn't an altermagnet, since a translation takes one spin's atoms to the other's, which makes the two spins' bands the same at every k-point. None of the orders that were searched is one."]}}